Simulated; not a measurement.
{"formula": "Tl3Y3SnS8", "space_group": "R-3m", "property": "spin–orbit splittings at the band edges", "method": {"name": "r²SCAN with spin–orbit coupling", "program": "dft", "known_error": "In our tests on 11 semiconductors with no atom heavier than tellurium, r²SCAN's split-off energies were typically 5% under the measured ones (in Carrier and Wei, arXiv:cond-mat/0403409), while its gaps are usually too narrow, and its spin splittings have had only one test against measurement (Sakano et al., arXiv:1205.3005)."}, "notes": ["The bands, and so the gap, were made self-consistent with spin–orbit coupling, with no atom moved.", "The crystal has an inversion, which with time reversal keeps every level twofold, so no band's spins are split.", "Coordinates of k are in the reciprocal axes of the conventional cell."], "caution": "The crystal's structure or ground state is in some doubt; see the notes after the results.", "structure": {"cell": {"a": 7.863, "c": 22.67}, "sites": [["Tl", "9d", 0.5, 0, 0.5], ["Y", "9e", 0.5, 0, 0], ["Sn", "3a", 0, 0, 0], ["S", "6c", 0, 0, 0.2672], ["S", "18h", 0.158, 0.842, 0.0644]], "relaxed_in": "r²SCAN+rVV10", "starting_structure": "a calculated one from the Alexandria database"}, "values": {"r²SCAN_gap_without_the_coupling_eV": 0.27, "r²SCAN_gap_with_the_coupling_eV": 0.26, "valence_top_at": "zone-boundary point k = (0, 0, 1.5)", "conduction_bottom_at": "Γ", "valence_spin_splitting_meV": 0, "valence_spin_splitting_coefficient_α_eV_Å": 0, "conduction_spin_splitting_meV": 0, "conduction_spin_splitting_coefficient_α_eV_Å": 0}, "ground_state": {"method": "r²SCAN+rVV10", "program": "dft", "energy_above_hull_meV_per_atom": 37, "magnetic_order": "none"}, "notes_on_the_results": {"notes": ["Without the coupling, neither edge is a threefold level that lies clear of the other bands, so no split-off energy is given.", "The remaining notes are on the crystal's structure and ground state.", "In r²SCAN+rVV10, a gap as narrow as this crystal's is often half the real one, or less."]}, "run_times": {"this_property": ["r²SCAN single point, 2 runs (15 atoms): 11 s (25 k-points) and 20 s (100 k-points) on 4 vCPUs (Intel Xeon).", "r²SCAN single point with band energies (15 atoms, 4×4×4 k-mesh, bands at 50 k-points): 8 s on 16 vCPUs (Intel Xeon).", "r²SCAN single point with band energies (15 atoms, 4×4×4 k-mesh, bands at 24 k-points): 25 s on 4 vCPUs (Intel Xeon).", "r²SCAN+SOC single point with band energies (15 atoms, 50 k-points, with a search for the band edges over many further k-points): 18 s on 16 vCPUs (Intel Xeon).", "Together these used 11 vCPU-minutes."]}}